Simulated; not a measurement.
{"material": "amorphous Tb₀.₆Sc₀.₄O₁.₅ on 4H-SiC", "family": "amorphous insulators on GaN and silicon carbide", "design": {"channel": "4H-SiC", "host": "Tb", "guest": "Sc", "share": 0.4, "nitrogen": 0}, "what": "one periodic stack of partly crystallised Tb₀.₆Sc₀.₄O₁.₅ and 4H-SiC(0001), with two interfaces", "formula": "Sc15Tb23C120H24O69Si120", "method": "Quenched from the melt with the learned potential PET-MAD, and partly relaxed in r²SCAN (our DFT code) with the channel's inner planes held. The barriers use this stack's line-up, HSE06 edges for the channel, and dielectric-dependent PBE0 edges for the vibrating glass. The channel is two mirrored halves, whose backs are capped with hydrogen and face each other across a gap.", "check_against_measurements": {"summary": "Barriers for holes were compared with 18 photoemission values from three groups, mostly of simple oxides on GaN. A change of insulator within one group's values was 0.63 eV off, against 1.03 eV for predicting no change, but among the metal oxides alone it was hardly better than predicting no change. Barriers for electrons failed the same check (1.6 eV off, no better than no change), and oxynitrides, the interface's own dipole and the other properties are unchecked.", "properties": {"barrier for holes": {"bar": "missed, with an error in a change of 0.63 eV, where 0.5 was allowed and predicting no change gives 1.03", "least_change_taken_as_resolved": "0.65 eV"}}, "failed": {"barrier for electrons": "an error in a change of 1.63 eV, against a bar of 0.50 and 1.60 for predicting no change"}}, "known_limit": "Against 12 measured cases on GaN and SiC, ten of this method's conduction edges were within about 0.8 eV, as often high as low. MgO's was about 3 eV too low, and that of an oxide of Al and Ti 1.5 eV too high. So a change in the barrier for electrons between insulators was no better than predicting none. Where our DFT code holds a lanthanide's 4f shell in the core, it uses pslibrary's PAW files with an added f projector. That projector was set by agreement with VASP, so a repeat in VASP isn't wholly independent.", "caveats": ["The learned potential treated Tb as Y. DFT has Tb with its 4f shell in the core, so the edges leave out any 4f levels.", "By our own rule, a cell is partly crystallised if its cations' strongest Bragg peak is over half a perfect crystal's. Glassy ones have 0.15 to 0.4 of it, and some lie between.", "The hybrid's gaps of these glasses can miss those of real films by about 2 eV either way. Silica's is 9.9 eV against a measured 8.9 (Afanas'ev and Stesmans, 2000), and MgO's barriers on GaN are 2.3 eV for holes and 0.1 for electrons, against a measured 1.2 and 2.8 (Supardan and colleagues, 2019)."], "quench_ps": 13.8, "partly_crystallised": true, "strongest_bragg_peak_of_the_cations": 0.675, "barriers_ev": {"electrons": 0.551, "holes": 1.991}, "r2scan_gap_at_one_k_point_ev": 1.593, "largest_force_left_ev_angstrom": 0.062, "structure_from_learned_potential": {"lattice_angstrom": [[9.228, 5.328, 0.0], [-9.228, 5.328, 0.0], [0.0, 0.0, 44.497]], "sites_fractional": [["Si", 0.0011, 0.4964, 0.6151], ["Si", 0.1621, 0.8278, 0.6167], ["Si", 0.005, 0.0006, 0.6172], ["Si", 0.1708, 0.3413, 0.6151], ["Si", 0.3359, 0.6746, 0.6159], ["Si", 0.3342, 0.1711, 0.6166], ["Si", 0.5025, 0.509, 0.6166], ["Si", 0.6666, 0.8406, 0.6164], ["Si", 0.5011, 0.0063, 0.6165], ["Si", 0.67, 0.3351, 0.6186], ["Si", 0.8322, 0.6696, 0.6171], ["Si", 0.8399, 0.1687, 0.6165], ["C", 0.1667, 0.6665, 0.6016], ["C", 0.3307, 0.0009, 0.6031], ["C", 0.1686, 0.1706, 0.6023], ["C", 0.3372, 0.5072, 0.6017], ["C", 0.5015, 0.8399, 0.6016], ["C", 0.5033, 0.3383, 0.6037], ["C", 0.6683, 0.6727, 0.6024], ["C", 0.8374, 0.0016, 0.6027], ["C", 0.671, 0.1706, 0.603], ["C", 0.8334, 0.502, 0.603], ["C", 0.9995, 0.8331, 0.6023], ["C", 0.0017, 0.3327, 0.6006], ["Si", 0.1667, 0.6668, 0.5593], ["Si", 0.3325, 0.9999, 0.5599], ["Si", 0.1668, 0.1671, 0.5596], ["Si", 0.3341, 0.5014, 0.5593], ["Si", 0.5003, 0.8345, 0.5593], ["Si", 0.5008, 0.3343, 0.5601], ["Si", 0.667, 0.6678, 0.5597], ["Si", 0.8341, 0.0002, 0.5598], ["Si", 0.6676, 0.1677, 0.5599], ["Si", 0.8328, 0.5002, 0.5599], ["Si", 0.9997, 0.8331, 0.5596], ["Si", 1.0, 0.3328, 0.5589], ["C", 0.1667, 0.5, 0.5453], ["C", 0.3333, 0.8333, 0.5453], ["C", 0.1667, 1.0, 0.5453], ["C", 0.3333, 0.3333, 0.5453], ["C", 0.5, 0.6667, 0.5453], ["C", 0.5, 0.1667, 0.5453], ["C", 0.6667, 0.5, 0.5453], ["C", 0.8333, 0.8333, 0.5453], ["C", 0.6667, 1.0, 0.5453], ["C", 0.8333, 0.3333, 0.5453], ["C", 0.0, 0.6667, 0.5453], ["C", 0.0, 0.1667, 0.5453], ["Si", 0.1667, 0.5, 0.5027], ["Si", 0.3333, 0.8333, 0.5027], ["Si", 0.1667, 1.0, 0.5027], ["Si", 0.3333, 0.3333, 0.5027], ["Si", 0.5, 0.6667, 0.5027], ["Si", 0.5, 0.1667, 0.5027], ["Si", 0.6667, 0.5, 0.5027], ["Si", 0.8333, 0.8333, 0.5027], ["Si", 0.6667, 1.0, 0.5027], ["Si", 0.8333, 0.3333, 0.5027], ["Si", 0.0, 0.6667, 0.5027], ["Si", 0.0, 0.1667, 0.5027], ["C", 0.1667, 0.6667, 0.4885], ["C", 0.3333, 0.0, 0.4885], ["C", 0.1667, 0.1667, 0.4885], ["C", 0.3333, 0.5, 0.4885], ["C", 0.5, 0.8333, 0.4885], ["C", 0.5, 0.3333, 0.4885], ["C", 0.6667, 0.6667, 0.4885], ["C", 0.8333, 0.0, 0.4885], ["C", 0.6667, 0.1667, 0.4885], ["C", 0.8333, 0.5, 0.4885], ["C", 0.0, 0.8333, 0.4885], ["C", 0.0, 0.3333, 0.4885], ["Si", 0.1667, 0.6667, 0.4461], ["Si", 0.3333, 0.0, 0.4461], ["Si", 0.1667, 0.1667, 0.4461], ["Si", 0.3333, 0.5, 0.4461], ["Si", 0.5, 0.8333, 0.4461], ["Si", 0.5, 0.3333, 0.4461], ["Si", 0.6667, 0.6667, 0.4461], ["Si", 0.8333, 0.0, 0.4461], ["Si", 0.6667, 0.1667, 0.4461], ["Si", 0.8333, 0.5, 0.4461], ["Si", 0.0, 0.8333, 0.4461], ["Si", 0.0, 0.3333, 0.4461], ["C", 1.0, 0.5, 0.4321], ["C", 0.1667, 0.8333, 0.4321], ["C", 0.0, 0.0, 0.4321], ["C", 0.1667, 0.3333, 0.4321], ["C", 0.3333, 0.6667, 0.4321], ["C", 0.3333, 0.1667, 0.4321], ["C", 0.5, 0.5, 0.4321], ["C", 0.6667, 0.8333, 0.4321], ["C", 0.5, 1.0, 0.4321], ["C", 0.6667, 0.3333, 0.4321], ["C", 0.8333, 0.6667, 0.4321], ["C", 0.8333, 0.1667, 0.4321], ["Si", 1.0, 0.5, 0.3895], ["Si", 0.1667, 0.8333, 0.3895], ["Si", 0.0, 0.0, 0.3895], ["Si", 0.1667, 0.3333, 0.3895], ["Si", 0.3333, 0.6667, 0.3895], ["Si", 0.3333, 0.1667, 0.3895], ["Si", 0.5, 0.5, 0.3895], ["Si", 0.6667, 0.8333, 0.3895], ["Si", 0.5, 1.0, 0.3895], ["Si", 0.6667, 0.3333, 0.3895], ["Si", 0.8333, 0.6667, 0.3895], ["Si", 0.8333, 0.1667, 0.3895], ["C", 0.1667, 0.6667, 0.3754], ["C", 0.3333, 0.0, 0.3754], ["C", 0.1667, 0.1667, 0.3754], ["C", 0.3333, 0.5, 0.3754], ["C", 0.5, 0.8333, 0.3754], ["C", 0.5, 0.3333, 0.3754], ["C", 0.6667, 0.6667, 0.3754], ["C", 0.8333, 0.0, 0.3754], ["C", 0.6667, 0.1667, 0.3754], ["C", 0.8333, 0.5, 0.3754], ["C", 0.0, 0.8333, 0.3754], ["C", 0.0, 0.3333, 0.3754], ["H", 0.1667, 0.6667, 0.3513], ["H", 0.3333, 0.0, 0.3513], ["H", 0.1667, 0.1667, 0.3513], ["H", 0.3333, 0.5, 0.3513], ["H", 0.5, 0.8333, 0.3513], ["H", 0.5, 0.3333, 0.3513], ["H", 0.6667, 0.6667, 0.3513], ["H", 0.8333, 0.0, 0.3513], ["H", 0.6667, 0.1667, 0.3513], ["H", 0.8333, 0.5, 0.3513], ["H", 0.0, 0.8333, 0.3513], ["H", 0.0, 0.3333, 0.3513], ["Si", 0.0021, 0.5044, 0.9963], ["Si", 0.1633, 0.8323, 0.9974], ["Si", 0.9967, 0.0007, 0.9992], ["Si", 0.1668, 0.3373, 0.0002], ["Si", 0.3342, 0.6698, 0.0006], ["Si", 0.3328, 0.1677, 0.0078], ["Si", 0.4961, 0.5023, 0.9992], ["Si", 0.6662, 0.8355, 0.0002], ["Si", 0.504, 0.0036, 0.9994], ["Si", 0.6677, 0.337, 0.9999], ["Si", 0.8275, 0.6633, 0.9986], ["Si", 0.8337, 0.1692, 0.0001], ["C", 0.1661, 0.669, 0.0133], ["C", 0.333, 0.9999, 0.0129], ["C", 0.1652, 0.1677, 0.0139], ["C", 0.3325, 0.5014, 0.0145], ["C", 0.5006, 0.8371, 0.0145], ["C", 0.4997, 0.3364, 0.014], ["C", 0.6634, 0.666, 0.0139], ["C", 0.8331, 0.0022, 0.0145], ["C", 0.6669, 0.1702, 0.0141], ["C", 0.8345, 0.5014, 0.0132], ["C", 0.9971, 0.8331, 0.0126], ["C", 0.0005, 0.337, 0.0134], ["Si", 0.1656, 0.6665, 0.0558], ["Si", 0.3331, 0.9987, 0.0569], ["Si", 0.1656, 0.1667, 0.0573], ["Si", 0.3333, 0.5008, 0.0567], ["Si", 0.5004, 0.8341, 0.0566], ["Si", 0.5007, 0.3347, 0.0573], ["Si", 0.6661, 0.6667, 0.0563], ["Si", 0.833, 0.0, 0.0566], ["Si", 0.6673, 0.1673, 0.0564], ["Si", 0.8345, 0.5005, 0.0559], ["Si", 0.9988, 0.8324, 0.0557], ["Si", 0.0001, 0.335, 0.056], ["C", 0.1667, 0.5, 0.0706], ["C", 0.3333, 0.8333, 0.0706], ["C", 0.1667, 1.0, 0.0706], ["C", 0.3333, 0.3333, 0.0706], ["C", 0.5, 0.6667, 0.0706], ["C", 0.5, 0.1667, 0.0706], ["C", 0.6667, 0.5, 0.0706], ["C", 0.8333, 0.8333, 0.0706], ["C", 0.6667, 1.0, 0.0706], ["C", 0.8333, 0.3333, 0.0706], ["C", 0.0, 0.6667, 0.0706], ["C", 0.0, 0.1667, 0.0706], ["Si", 0.1667, 0.5, 0.1132], ["Si", 0.3333, 0.8333, 0.1132], ["Si", 0.1667, 1.0, 0.1132], ["Si", 0.3333, 0.3333, 0.1132], ["Si", 0.5, 0.6667, 0.1132], ["Si", 0.5, 0.1667, 0.1132], ["Si", 0.6667, 0.5, 0.1132], ["Si", 0.8333, 0.8333, 0.1132], ["Si", 0.6667, 1.0, 0.1132], ["Si", 0.8333, 0.3333, 0.1132], ["Si", 0.0, 0.6667, 0.1132], ["Si", 0.0, 0.1667, 0.1132], ["C", 0.1667, 0.6667, 0.1273], ["C", 0.3333, 0.0, 0.1273], ["C", 0.1667, 0.1667, 0.1273], ["C", 0.3333, 0.5, 0.1273], ["C", 0.5, 0.8333, 0.1273], ["C", 0.5, 0.3333, 0.1273], ["C", 0.6667, 0.6667, 0.1273], ["C", 0.8333, 0.0, 0.1273], ["C", 0.6667, 0.1667, 0.1273], ["C", 0.8333, 0.5, 0.1273], ["C", 0.0, 0.8333, 0.1273], ["C", 0.0, 0.3333, 0.1273], ["Si", 0.1667, 0.6667, 0.1698], ["Si", 0.3333, 0.0, 0.1698], ["Si", 0.1667, 0.1667, 0.1698], ["Si", 0.3333, 0.5, 0.1698], ["Si", 0.5, 0.8333, 0.1698], ["Si", 0.5, 0.3333, 0.1698], ["Si", 0.6667, 0.6667, 0.1698], ["Si", 0.8333, 0.0, 0.1698], ["Si", 0.6667, 0.1667, 0.1698], ["Si", 0.8333, 0.5, 0.1698], ["Si", 0.0, 0.8333, 0.1698], ["Si", 0.0, 0.3333, 0.1698], ["C", 1.0, 0.5, 0.1838], ["C", 0.1667, 0.8333, 0.1838], ["C", 0.0, 0.0, 0.1838], ["C", 0.1667, 0.3333, 0.1838], ["C", 0.3333, 0.6667, 0.1838], ["C", 0.3333, 0.1667, 0.1838], ["C", 0.5, 0.5, 0.1838], ["C", 0.6667, 0.8333, 0.1838], ["C", 0.5, 1.0, 0.1838], ["C", 0.6667, 0.3333, 0.1838], ["C", 0.8333, 0.6667, 0.1838], ["C", 0.8333, 0.1667, 0.1838], ["Si", 1.0, 0.5, 0.2263], ["Si", 0.1667, 0.8333, 0.2263], ["Si", 0.0, 0.0, 0.2263], ["Si", 0.1667, 0.3333, 0.2263], ["Si", 0.3333, 0.6667, 0.2263], ["Si", 0.3333, 0.1667, 0.2263], ["Si", 0.5, 0.5, 0.2263], ["Si", 0.6667, 0.8333, 0.2263], ["Si", 0.5, 1.0, 0.2263], ["Si", 0.6667, 0.3333, 0.2263], ["Si", 0.8333, 0.6667, 0.2263], ["Si", 0.8333, 0.1667, 0.2263], ["C", 0.1667, 0.6667, 0.2405], ["C", 0.3333, 0.0, 0.2405], ["C", 0.1667, 0.1667, 0.2405], ["C", 0.3333, 0.5, 0.2405], ["C", 0.5, 0.8333, 0.2405], ["C", 0.5, 0.3333, 0.2405], ["C", 0.6667, 0.6667, 0.2405], ["C", 0.8333, 0.0, 0.2405], ["C", 0.6667, 0.1667, 0.2405], ["C", 0.8333, 0.5, 0.2405], ["C", 0.0, 0.8333, 0.2405], ["C", 0.0, 0.3333, 0.2405], ["H", 0.1667, 0.6667, 0.2646], ["H", 0.3333, 0.0, 0.2646], ["H", 0.1667, 0.1667, 0.2646], ["H", 0.3333, 0.5, 0.2646], ["H", 0.5, 0.8333, 0.2646], ["H", 0.5, 0.3333, 0.2646], ["H", 0.6667, 0.6667, 0.2646], ["H", 0.8333, 0.0, 0.2646], ["H", 0.6667, 0.1667, 0.2646], ["H", 0.8333, 0.5, 0.2646], ["H", 0.0, 0.8333, 0.2646], ["H", 0.0, 0.3333, 0.2646], ["O", 0.8329, 0.172, 0.9635], ["Tb", 0.9684, 0.6063, 0.6813], ["O", 0.8076, 0.6507, 0.9621], ["O", 0.9058, 0.9817, 0.8384], ["O", 0.2924, 0.36, 0.7044], ["O", 0.4303, 0.4831, 0.8346], ["O", 0.3457, 0.6695, 0.9644], ["Tb", 0.0073, 0.1743, 0.8044], ["Sc", 0.6, 0.4975, 0.8051], ["O", 0.67, 0.3291, 0.6563], ["Tb", 0.0146, 0.6279, 0.8176], ["Tb", 0.4373, 0.1048, 0.8748], ["Tb", 0.291, 0.515, 0.7998], ["O", 0.9953, 0.0146, 0.9629], ["O", 0.0719, 0.5983, 0.8693], ["O", 0.3765, 0.699, 0.7661], ["O", 0.1179, 0.06, 0.7166], ["O", 0.6027, 0.0659, 0.7718], ["O", 0.0225, 0.0015, 0.654], ["O", 0.8245, 0.6701, 0.6548], ["O", 0.6502, 0.7824, 0.9024], ["Sc", 0.9527, 0.8917, 0.7362], ["O", 0.9139, 0.197, 0.7162], ["Tb", 0.567, 0.6812, 0.7474], ["O", 0.1702, 0.333, 0.9637], ["O", 0.2498, 0.6943, 0.82], ["O", 0.1443, 0.5452, 0.7113], ["Tb", 0.6774, 0.1918, 0.9317], ["Tb", 0.2874, 0.2649, 0.7487], ["O", 0.3392, 0.8874, 0.7092], ["Sc", 0.7599, 0.223, 0.6857], ["O", 0.8349, 0.423, 0.8301], ["Tb", 0.2325, 0.9904, 0.6843], ["O", 0.6682, 0.8373, 0.9637], ["O", 0.005, 0.5524, 0.7693], ["O", 0.3052, 0.9359, 0.7712], ["O", 0.6578, 0.8535, 0.7839], ["Sc", 0.2604, 0.02, 0.8076], ["Tb", 0.7856, 0.5123, 0.7471], ["Sc", 0.8192, 0.8341, 0.8053], ["Sc", 0.2783, 0.3391, 0.8647], ["O", 0.1433, 0.8076, 0.6537], ["O", 0.8561, 0.1698, 0.6536], ["O", 0.3068, 0.6787, 0.9073], ["O", 0.7155, 0.6659, 0.8358], ["O", 0.5154, 0.8043, 0.8491], ["O", 0.9396, 0.0124, 0.8997], ["O", 0.6494, 0.5488, 0.7128], ["Tb", 0.2021, 0.725, 0.7442], ["O", 0.9304, 0.9957, 0.7711], ["O", 0.8476, 0.2173, 0.9006], ["Sc", 0.7185, 0.2407, 0.8042], ["O", 0.6554, 0.3411, 0.9635], ["O", 0.4604, 0.0673, 0.8273], ["O", 0.628, 0.0452, 0.7118], ["Tb", 0.3137, 0.4969, 0.9308], ["Tb", 0.841, 0.8362, 0.9327], ["Sc", 0.0036, 0.3795, 0.7421], ["Tb", 0.5038, 0.8381, 0.932], ["O", 0.5869, 0.2933, 0.9031], ["O", 0.6573, 0.8469, 0.6535], ["O", 0.1787, 0.3587, 0.6517], ["O", 0.5133, 0.0095, 0.9628], ["Tb", 0.4758, 0.878, 0.8019], ["O", 0.9992, 0.4787, 0.651], ["O", 0.6437, 0.3622, 0.7823], ["Tb", 0.4996, 0.3567, 0.6841], ["O", 0.0064, 0.7421, 0.723], ["O", 0.1656, 0.835, 0.9614], ["O", 0.508, 0.5262, 0.654], ["O", 0.3419, 0.6903, 0.6527], ["O", 0.2531, 0.1427, 0.8628], ["Tb", 0.0528, 0.1794, 0.6824], ["O", 0.4571, 0.4811, 0.896], ["O", 0.8693, 0.2345, 0.7753], ["O", 0.0087, 0.5143, 0.9598], ["Sc", 0.4945, 0.868, 0.6815], ["O", 0.933, 0.7381, 0.904], ["Tb", 0.7467, 0.0015, 0.8714], ["Sc", 0.2869, 0.7418, 0.8656], ["O", 0.4545, 0.4785, 0.7733], ["O", 0.2256, 0.1702, 0.7943], ["Sc", 0.563, 0.6518, 0.864], ["O", 0.336, 0.1761, 0.654], ["Sc", 0.7652, 0.0451, 0.7493], ["Tb", 0.0005, 0.1914, 0.9304], ["O", 0.501, 0.0147, 0.6532], ["O", 0.5597, 0.0099, 0.899], ["Sc", 0.4704, 0.0515, 0.7387], ["O", 0.7647, 0.6668, 0.7754], ["O", 0.1507, 0.3556, 0.7668], ["O", 0.4842, 0.6893, 0.7021], ["O", 0.1328, 0.3588, 0.8355], ["Sc", 0.2898, 0.5279, 0.6838], ["Tb", 0.0453, 0.9229, 0.8692], ["Tb", 0.0928, 0.6898, 0.9232], ["O", 0.0614, 0.8522, 0.8213], ["Sc", 0.6803, 0.7088, 0.6812], ["O", 0.8372, 0.4024, 0.712], ["Tb", 0.959, 0.3638, 0.8633], ["Tb", 0.6291, 0.4798, 0.9281], ["O", 0.8012, 0.1612, 0.8358], ["O", 0.1533, 0.3514, 0.8981], ["O", 0.7685, 0.8565, 0.7188], ["O", 0.243, 0.8898, 0.8831], ["O", 0.4852, 0.4895, 0.9623], ["O", 0.4266, 0.193, 0.7203]]}, "structure_after_r2scan": {"lattice_angstrom": [[9.228, 5.328, 0.0], [-9.228, 5.328, 0.0], [0.0, 0.0, 44.497]], "sites_fractional": [["Si", 0.0032, 0.4964, 0.6148], ["Si", 0.1598, 0.8237, 0.6159], ["Si", 0.003, 0.9976, 0.6167], ["Si", 0.1696, 0.3379, 0.6147], ["Si", 0.3343, 0.6714, 0.6154], ["Si", 0.3314, 0.1649, 0.6169], ["Si", 0.5006, 0.5052, 0.6164], ["Si", 0.6656, 0.8374, 0.6161], ["Si", 0.5027, 0.0045, 0.6164], ["Si", 0.6708, 0.3339, 0.618], ["Si", 0.831, 0.6681, 0.6162], ["Si", 0.8393, 0.1672, 0.616], ["C", 0.167, 0.6648, 0.6008], ["C", 0.3308, 0.9975, 0.6032], ["C", 0.1677, 0.1676, 0.6022], ["C", 0.3359, 0.5043, 0.6016], ["C", 0.5009, 0.8375, 0.6016], ["C", 0.5016, 0.3345, 0.604], ["C", 0.6662, 0.6696, 0.6021], ["C", 0.8359, 0.9994, 0.6025], ["C", 0.6708, 0.1692, 0.6026], ["C", 0.8341, 0.5011, 0.6029], ["C", 0.9985, 0.8315, 0.6017], ["C", 0.0013, 0.3314, 0.6005], ["Si", 0.1668, 0.6664, 0.559], ["Si", 0.3325, 0.9991, 0.56], ["Si", 0.1666, 0.1665, 0.5596], ["Si", 0.3339, 0.501, 0.5593], ["Si", 0.5001, 0.8342, 0.5594], ["Si", 0.5004, 0.3335, 0.5602], ["Si", 0.6665, 0.6673, 0.5595], ["Si", 0.8339, 0.9998, 0.5597], ["Si", 0.6677, 0.1674, 0.5598], ["Si", 0.8331, 0.5, 0.5599], ["Si", 0.9994, 0.8329, 0.5594], ["Si", 1.0, 0.3326, 0.5588], ["C", 0.1667, 0.5, 0.5453], ["C", 0.3333, 0.8333, 0.5453], ["C", 0.1667, 1.0, 0.5453], ["C", 0.3333, 0.3333, 0.5453], ["C", 0.5, 0.6667, 0.5453], ["C", 0.5, 0.1667, 0.5453], ["C", 0.6667, 0.5, 0.5453], ["C", 0.8333, 0.8333, 0.5453], ["C", 0.6667, 1.0, 0.5453], ["C", 0.8333, 0.3333, 0.5453], ["C", 0.0, 0.6667, 0.5453], ["C", 0.0, 0.1667, 0.5453], ["Si", 0.1667, 0.5, 0.5027], ["Si", 0.3333, 0.8333, 0.5027], ["Si", 0.1667, 1.0, 0.5027], ["Si", 0.3333, 0.3333, 0.5027], ["Si", 0.5, 0.6667, 0.5027], ["Si", 0.5, 0.1667, 0.5027], ["Si", 0.6667, 0.5, 0.5027], ["Si", 0.8333, 0.8333, 0.5027], ["Si", 0.6667, 1.0, 0.5027], ["Si", 0.8333, 0.3333, 0.5027], ["Si", 0.0, 0.6667, 0.5027], ["Si", 0.0, 0.1667, 0.5027], ["C", 0.1667, 0.6667, 0.4885], ["C", 0.3333, 0.0, 0.4885], ["C", 0.1667, 0.1667, 0.4885], ["C", 0.3333, 0.5, 0.4885], ["C", 0.5, 0.8333, 0.4885], ["C", 0.5, 0.3333, 0.4885], ["C", 0.6667, 0.6667, 0.4885], ["C", 0.8333, 0.0, 0.4885], ["C", 0.6667, 0.1667, 0.4885], ["C", 0.8333, 0.5, 0.4885], ["C", 0.0, 0.8333, 0.4885], ["C", 0.0, 0.3333, 0.4885], ["Si", 0.1667, 0.6667, 0.4461], ["Si", 0.3333, 0.0, 0.4461], ["Si", 0.1667, 0.1667, 0.4461], ["Si", 0.3333, 0.5, 0.4461], ["Si", 0.5, 0.8333, 0.4461], ["Si", 0.5, 0.3333, 0.4461], ["Si", 0.6667, 0.6667, 0.4461], ["Si", 0.8333, 0.0, 0.4461], ["Si", 0.6667, 0.1667, 0.4461], ["Si", 0.8333, 0.5, 0.4461], ["Si", 0.0, 0.8333, 0.4461], ["Si", 0.0, 0.3333, 0.4461], ["C", 1.0, 0.5, 0.4321], ["C", 0.1667, 0.8333, 0.4321], ["C", 0.0, 0.0, 0.4321], ["C", 0.1667, 0.3333, 0.4321], ["C", 0.3333, 0.6667, 0.4321], ["C", 0.3333, 0.1667, 0.4321], ["C", 0.5, 0.5, 0.4321], ["C", 0.6667, 0.8333, 0.4321], ["C", 0.5, 1.0, 0.4321], ["C", 0.6667, 0.3333, 0.4321], ["C", 0.8333, 0.6667, 0.4321], ["C", 0.8333, 0.1667, 0.4321], ["Si", 1.0, 0.5, 0.3895], ["Si", 0.1667, 0.8333, 0.3895], ["Si", 0.0, 0.0, 0.3895], ["Si", 0.1667, 0.3333, 0.3895], ["Si", 0.3333, 0.6667, 0.3895], ["Si", 0.3333, 0.1667, 0.3895], ["Si", 0.5, 0.5, 0.3895], ["Si", 0.6667, 0.8333, 0.3895], ["Si", 0.5, 1.0, 0.3895], ["Si", 0.6667, 0.3333, 0.3895], ["Si", 0.8333, 0.6667, 0.3895], ["Si", 0.8333, 0.1667, 0.3895], ["C", 0.1667, 0.6667, 0.3754], ["C", 0.3333, 0.0, 0.3754], ["C", 0.1667, 0.1667, 0.3754], ["C", 0.3333, 0.5, 0.3754], ["C", 0.5, 0.8333, 0.3754], ["C", 0.5, 0.3333, 0.3754], ["C", 0.6667, 0.6667, 0.3754], ["C", 0.8333, 0.0, 0.3754], ["C", 0.6667, 0.1667, 0.3754], ["C", 0.8333, 0.5, 0.3754], ["C", 0.0, 0.8333, 0.3754], ["C", 0.0, 0.3333, 0.3754], ["H", 0.1667, 0.6667, 0.3513], ["H", 0.3333, 0.0, 0.3513], ["H", 0.1667, 0.1667, 0.3513], ["H", 0.3333, 0.5, 0.3513], ["H", 0.5, 0.8333, 0.3513], ["H", 0.5, 0.3333, 0.3513], ["H", 0.6667, 0.6667, 0.3513], ["H", 0.8333, 0.0, 0.3513], ["H", 0.6667, 0.1667, 0.3513], ["H", 0.8333, 0.5, 0.3513], ["H", 0.0, 0.8333, 0.3513], ["H", 0.0, 0.3333, 0.3513], ["Si", 0.0003, 0.4999, 0.9967], ["Si", 0.1623, 0.8296, 0.9973], ["Si", 0.9962, 0.9971, 0.9995], ["Si", 0.166, 0.3333, 0.0002], ["Si", 0.3318, 0.6654, 0.0004], ["Si", 0.3322, 0.1652, 0.0076], ["Si", 0.4966, 0.4997, 0.9988], ["Si", 0.6654, 0.8327, 0.0003], ["Si", 0.502, 0.9997, 0.9993], ["Si", 0.6666, 0.3337, 0.9996], ["Si", 0.8277, 0.66, 0.9991], ["Si", 0.8332, 0.1662, 0.0001], ["C", 0.1649, 0.6661, 0.0132], ["C", 0.3319, 0.9972, 0.0129], ["C", 0.1644, 0.1645, 0.0141], ["C", 0.3321, 0.4984, 0.0142], ["C", 0.4989, 0.8332, 0.0142], ["C", 0.4992, 0.3339, 0.0139], ["C", 0.6635, 0.664, 0.0138], ["C", 0.8324, 0.9995, 0.0144], ["C", 0.6659, 0.167, 0.0138], ["C", 0.8334, 0.4978, 0.0134], ["C", 0.9969, 0.8304, 0.0128], ["C", 1.0, 0.3338, 0.0134], ["Si", 0.1653, 0.666, 0.0557], ["Si", 0.3329, 0.9985, 0.0568], ["Si", 0.1655, 0.1661, 0.0573], ["Si", 0.3333, 0.5002, 0.0564], ["Si", 0.5002, 0.8335, 0.0564], ["Si", 0.5006, 0.3343, 0.0572], ["Si", 0.6658, 0.6663, 0.0562], ["Si", 0.8328, 0.9994, 0.0564], ["Si", 0.6671, 0.1668, 0.0563], ["Si", 0.8342, 0.4996, 0.0559], ["Si", 0.9987, 0.8319, 0.0557], ["Si", 0.0001, 0.3344, 0.056], ["C", 0.1667, 0.5, 0.0706], ["C", 0.3333, 0.8333, 0.0706], ["C", 0.1667, 1.0, 0.0706], ["C", 0.3333, 0.3333, 0.0706], ["C", 0.5, 0.6667, 0.0706], ["C", 0.5, 0.1667, 0.0706], ["C", 0.6667, 0.5, 0.0706], ["C", 0.8333, 0.8333, 0.0706], ["C", 0.6667, 1.0, 0.0706], ["C", 0.8333, 0.3333, 0.0706], ["C", 0.0, 0.6667, 0.0706], ["C", 0.0, 0.1667, 0.0706], ["Si", 0.1667, 0.5, 0.1132], ["Si", 0.3333, 0.8333, 0.1132], ["Si", 0.1667, 1.0, 0.1132], ["Si", 0.3333, 0.3333, 0.1132], ["Si", 0.5, 0.6667, 0.1132], ["Si", 0.5, 0.1667, 0.1132], ["Si", 0.6667, 0.5, 0.1132], ["Si", 0.8333, 0.8333, 0.1132], ["Si", 0.6667, 1.0, 0.1132], ["Si", 0.8333, 0.3333, 0.1132], ["Si", 0.0, 0.6667, 0.1132], ["Si", 0.0, 0.1667, 0.1132], ["C", 0.1667, 0.6667, 0.1273], ["C", 0.3333, 0.0, 0.1273], ["C", 0.1667, 0.1667, 0.1273], ["C", 0.3333, 0.5, 0.1273], ["C", 0.5, 0.8333, 0.1273], ["C", 0.5, 0.3333, 0.1273], ["C", 0.6667, 0.6667, 0.1273], ["C", 0.8333, 0.0, 0.1273], ["C", 0.6667, 0.1667, 0.1273], ["C", 0.8333, 0.5, 0.1273], ["C", 0.0, 0.8333, 0.1273], ["C", 0.0, 0.3333, 0.1273], ["Si", 0.1667, 0.6667, 0.1698], ["Si", 0.3333, 0.0, 0.1698], ["Si", 0.1667, 0.1667, 0.1698], ["Si", 0.3333, 0.5, 0.1698], ["Si", 0.5, 0.8333, 0.1698], ["Si", 0.5, 0.3333, 0.1698], ["Si", 0.6667, 0.6667, 0.1698], ["Si", 0.8333, 0.0, 0.1698], ["Si", 0.6667, 0.1667, 0.1698], ["Si", 0.8333, 0.5, 0.1698], ["Si", 0.0, 0.8333, 0.1698], ["Si", 0.0, 0.3333, 0.1698], ["C", 1.0, 0.5, 0.1838], ["C", 0.1667, 0.8333, 0.1838], ["C", 0.0, 0.0, 0.1838], ["C", 0.1667, 0.3333, 0.1838], ["C", 0.3333, 0.6667, 0.1838], ["C", 0.3333, 0.1667, 0.1838], ["C", 0.5, 0.5, 0.1838], ["C", 0.6667, 0.8333, 0.1838], ["C", 0.5, 1.0, 0.1838], ["C", 0.6667, 0.3333, 0.1838], ["C", 0.8333, 0.6667, 0.1838], ["C", 0.8333, 0.1667, 0.1838], ["Si", 1.0, 0.5, 0.2263], ["Si", 0.1667, 0.8333, 0.2263], ["Si", 0.0, 0.0, 0.2263], ["Si", 0.1667, 0.3333, 0.2263], ["Si", 0.3333, 0.6667, 0.2263], ["Si", 0.3333, 0.1667, 0.2263], ["Si", 0.5, 0.5, 0.2263], ["Si", 0.6667, 0.8333, 0.2263], ["Si", 0.5, 1.0, 0.2263], ["Si", 0.6667, 0.3333, 0.2263], ["Si", 0.8333, 0.6667, 0.2263], ["Si", 0.8333, 0.1667, 0.2263], ["C", 0.1667, 0.6667, 0.2405], ["C", 0.3333, 0.0, 0.2405], ["C", 0.1667, 0.1667, 0.2405], ["C", 0.3333, 0.5, 0.2405], ["C", 0.5, 0.8333, 0.2405], ["C", 0.5, 0.3333, 0.2405], ["C", 0.6667, 0.6667, 0.2405], ["C", 0.8333, 0.0, 0.2405], ["C", 0.6667, 0.1667, 0.2405], ["C", 0.8333, 0.5, 0.2405], ["C", 0.0, 0.8333, 0.2405], ["C", 0.0, 0.3333, 0.2405], ["H", 0.1667, 0.6667, 0.2646], ["H", 0.3333, 0.0, 0.2646], ["H", 0.1667, 0.1667, 0.2646], ["H", 0.3333, 0.5, 0.2646], ["H", 0.5, 0.8333, 0.2646], ["H", 0.5, 0.3333, 0.2646], ["H", 0.6667, 0.6667, 0.2646], ["H", 0.8333, 0.0, 0.2646], ["H", 0.6667, 0.1667, 0.2646], ["H", 0.8333, 0.5, 0.2646], ["H", 0.0, 0.8333, 0.2646], ["H", 0.0, 0.3333, 0.2646], ["O", 0.8325, 0.1674, 0.9635], ["Tb", 0.9375, 0.582, 0.6808], ["O", 0.8109, 0.6447, 0.9627], ["O", 0.8954, 0.9602, 0.8383], ["O", 0.2912, 0.3503, 0.7039], ["O", 0.4223, 0.4619, 0.8345], ["O", 0.3378, 0.6603, 0.9641], ["Tb", 0.995, 0.1556, 0.8044], ["Sc", 0.5895, 0.4769, 0.8062], ["O", 0.6759, 0.3315, 0.6559], ["Tb", 0.0026, 0.6096, 0.8161], ["Tb", 0.4309, 0.0904, 0.8748], ["Tb", 0.2833, 0.4954, 0.7994], ["O", 0.9953, 0.0065, 0.963], ["O", 0.0608, 0.5837, 0.868], ["O", 0.3684, 0.6813, 0.7653], ["O", 0.1099, 0.0526, 0.7173], ["O", 0.5942, 0.0419, 0.7714], ["O", 0.0172, 0.995, 0.6535], ["O", 0.8172, 0.666, 0.6536], ["O", 0.6411, 0.763, 0.9029], ["Sc", 0.9475, 0.8764, 0.736], ["O", 0.9019, 0.1795, 0.7158], ["Tb", 0.5604, 0.6642, 0.7471], ["O", 0.1691, 0.3241, 0.9637], ["O", 0.2367, 0.673, 0.8188], ["O", 0.1354, 0.5236, 0.7114], ["Tb", 0.6718, 0.1801, 0.9321], ["Tb", 0.2792, 0.247, 0.7484], ["O", 0.3345, 0.8745, 0.7085], ["Sc", 0.7434, 0.2005, 0.6846], ["O", 0.825, 0.4012, 0.8291], ["Tb", 0.2104, 0.965, 0.6848], ["O", 0.6661, 0.8337, 0.9636], ["O", 0.9864, 0.5364, 0.7666], ["O", 0.2955, 0.9219, 0.7709], ["O", 0.6471, 0.8266, 0.7849], ["Sc", 0.2526, 0.0054, 0.8081], ["Tb", 0.7528, 0.4691, 0.748], ["Sc", 0.8118, 0.813, 0.8051], ["Sc", 0.2691, 0.3194, 0.8646], ["O", 0.134, 0.7957, 0.6523], ["O", 0.8551, 0.1674, 0.653], ["O", 0.2978, 0.6626, 0.9067], ["O", 0.7074, 0.6461, 0.8363], ["O", 0.501, 0.7799, 0.8493], ["O", 0.9354, 0.9967, 0.8994], ["O", 0.6533, 0.5393, 0.7116], ["Tb", 0.1925, 0.7081, 0.7429], ["O", 0.919, 0.9762, 0.771], ["O", 0.8401, 0.1975, 0.9005], ["Sc", 0.7034, 0.2138, 0.8049], ["O", 0.6539, 0.3358, 0.9631], ["O", 0.4554, 0.049, 0.8274], ["O", 0.6194, 0.0265, 0.7118], ["Tb", 0.3125, 0.4856, 0.9307], ["Tb", 0.8359, 0.8251, 0.9337], ["Sc", 0.9916, 0.3628, 0.7416], ["Tb", 0.4962, 0.8258, 0.9321], ["O", 0.5882, 0.2848, 0.902], ["O", 0.655, 0.8403, 0.6532], ["O", 0.1778, 0.3514, 0.6513], ["O", 0.5075, 0.0013, 0.9626], ["Tb", 0.4655, 0.8555, 0.802], ["O", 0.0089, 0.4836, 0.6507], ["O", 0.6184, 0.3292, 0.7843], ["Tb", 0.4911, 0.3432, 0.6832], ["O", 0.0239, 0.7531, 0.7173], ["O", 0.1639, 0.8319, 0.9611], ["O", 0.5037, 0.5191, 0.6537], ["O", 0.3395, 0.6838, 0.6523], ["O", 0.243, 0.1215, 0.8609], ["Tb", 0.0491, 0.1726, 0.6822], ["O", 0.4499, 0.4607, 0.8953], ["O", 0.8572, 0.2176, 0.7748], ["O", 0.0045, 0.5048, 0.96], ["Sc", 0.4867, 0.856, 0.6807], ["O", 0.9145, 0.7111, 0.9044], ["Tb", 0.7408, 0.9836, 0.8719], ["Sc", 0.2746, 0.7228, 0.8652], ["O", 0.4495, 0.4606, 0.7731], ["O", 0.2135, 0.152, 0.7943], ["Sc", 0.5542, 0.6324, 0.8643], ["O", 0.3281, 0.16, 0.6543], ["Sc", 0.7583, 0.0285, 0.7482], ["Tb", 0.997, 0.1789, 0.9308], ["O", 0.5135, 0.0162, 0.6534], ["O", 0.553, 0.9963, 0.8986], ["Sc", 0.4616, 0.0346, 0.7389], ["O", 0.7591, 0.6423, 0.7758], ["O", 0.1396, 0.3384, 0.7665], ["O", 0.4797, 0.6785, 0.7015], ["O", 0.125, 0.3422, 0.8357], ["Sc", 0.2837, 0.5177, 0.6831], ["Tb", 0.0336, 0.8988, 0.8689], ["Tb", 0.0873, 0.6774, 0.9244], ["O", 0.0516, 0.8354, 0.8202], ["Sc", 0.6735, 0.7, 0.6806], ["O", 0.8231, 0.3796, 0.7115], ["Tb", 0.9505, 0.3475, 0.8632], ["Tb", 0.6364, 0.4765, 0.9271], ["O", 0.795, 0.1415, 0.8354], ["O", 0.1487, 0.337, 0.898], ["O", 0.7638, 0.8435, 0.7189], ["O", 0.234, 0.8733, 0.883], ["O", 0.4894, 0.4879, 0.9618], ["O", 0.4353, 0.191, 0.722]]}, "definitions": "The barrier for holes is the channel's valence edge less the insulator's, and that for electrons is the insulator's conduction edge less the channel's. By our own rule, the glass's valence edge passes over one filled level for every 20 anions, which in oxides usually puts it 0.2 to 0.7 eV under the highest, and with nitrogen can put it further. Its conduction edge passes over up to as many empty levels that are spread over fewer than ten atoms.", "run_times": ["r²SCAN and HSE06 on the channel's crystal in our DFT code (8 atoms): 8 s on 16 vCPUs (Intel Xeon).", "melt, quench and vibrations of the glass with PET-MAD, 6 runs (100 atoms): 1,841 to 5,750 s each on 4 vCPUs (AMD EPYC).", "r²SCAN relaxation of the glass in our DFT code, 6 runs (100 atoms): 122 to 673 s each on 16 vCPUs (AMD EPYC, Intel Xeon).", "levels of the glass in our DFT code, once with HSE06 and twice with dielectric-dependent PBE0, 6 runs (100 atoms): 209 to 408 s each on 16 vCPUs (AMD EPYC, Intel Xeon).", "melt and quench of the insulator on the channel with PET-MAD, 10 runs (275 atoms): 703 to 1,773 s each on 16 vCPUs (AMD EPYC, Intel Xeon).", "r²SCAN relaxation of the stack in our DFT code, 10 runs (371 atoms): 225 to 680 s each on 16 vCPUs (AMD EPYC, Intel Xeon)."]}